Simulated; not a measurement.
{"material": "amorphous Si₉₃Zr₇ oxide", "family": "silicate glasses and oxynitrides", "design": {"base": "Si", "second": "Zr", "second_percent": 7, "third": null, "third_percent": 0, "fourth": null, "fourth_percent": 0, "nitrogen": 0}, "nominal_atomic_percent": {"O": 66.67, "Si": 31.0, "Zr": 2.33}, "method": "One cell of this glass, which learned potentials quenched from the melt and DFT then relaxed. One cell's values scatter about the glass's. Springs kept the hot anions from pairing. So fast a quench leaves more disorder than a real glass has, and the composition may really crystallise or unmix. VASP then calculated the cells in r²SCAN+rVV10 at one k-point, without spin. A cell counts as relaxed if no force is over 0.15 eV/Å. A learned potential proposes how the ions follow a strain or a field, and directions in which it slides are pinned. That can leave one cell's modulus a fifth too high. The moduli are Voigt's averages, an upper bound. Neighbours are counted within 1.32 times the cation's usual distance to its three nearest anions, and their means are over the cations. The mean bond length averages each kind of bond's median. The formation energy is from the elements' crystals and molecules, whose runs had their own cutoff and k-meshes, with no correction. The electrons' responses are plain r²SCAN's. The spectrum is of independent electrons on a finer mesh, with the empty bands raised by HSE06's shift. Tauc's line is fitted where α is 30,000 to 100,000 per cm, and no gap is given where it ends well below the cells' lowest transitions. The index is at 633 nm, from ε∞ in a finite field, with that spectrum's dispersion.", "check_against_measurements": {"summary": "Against measurements on dense films and bulk glasses of oxides and oxynitrides, this method's mean error, and its root-mean-square error in a change, were: density 1% low and 5% (45 cases); Young's modulus 18% low and 21% (29 cases); index 1% high and 3% (34 cases); dielectric constant κ 3% low and 37% (76 cases); Tauc gap 13% low and 23% (31 cases, and 1 with no value). Over amorphous materials of all sorts, they were 1% high and 2% for 50 bond lengths, and 1% high and 13% for 53 coordination numbers. No formation energy or thermal conductivity was compared.", "properties": {"density": {"bar": "met", "least_change_taken_as_resolved": "12%"}, "Young's modulus": {"bar": "missed, with an error in a change of 21% (23% among films), against a bar of 11% and 64% for predicting no change", "least_change_taken_as_resolved": "26%"}, "refractive index": {"bar": "missed, with an error in a change of 4.1% among films, against a bar of 3.5% and 19% for predicting no change", "least_change_taken_as_resolved": "7%"}, "dielectric constant κ": {"bar": "missed, with an error in a change of 37% (45% among films), against a bar of 15% and 90% for predicting no change", "least_change_taken_as_resolved": "57%"}, "Tauc gap": {"bar": "missed, with an error in a change of 23%, against a bar of 9% and 39% for predicting no change", "least_change_taken_as_resolved": "26%"}, "mean bond length": {"bar": "missed, with an error in a change of 2.7% among films, against a bar of 2% and 22% for predicting no change", "least_change_taken_as_resolved": "4%"}, "mean coordination number": {"bar": "missed, with an error in a change of 13% (15% among films), against a bar of 10% and 69% for predicting no change", "least_change_taken_as_resolved": "17%"}}}, "atoms_in_the_cell": {"O": 68, "Si": 31, "Zr": 3}, "density_g_per_cm3": 2.501, "youngs_modulus_gpa": 70.226, "mean_coordination": 4.118, "mean_bond_length_angstrom": 1.662, "formation_energy_ev_per_atom": -3.023, "static_dielectric_constant": 4.606, "refractive_index": 1.526, "tauc_gap_ev": 6.36, "bulk_modulus_gpa": 45.369, "shear_modulus_gpa": 28.271, "electronic_dielectric_constant": 2.299, "hse06_gap_between_levels_at_gamma_ev": 6.445, "failures": [], "structure_from_the_learned_potential": {"cubic_cell_side_angstrom": 11.421, "positions_angstrom": {"O": [[6.578, 7.632, 0.076], [4.27, 6.558, 11.118], [8.157, 0.155, 10.678], [0.631, 3.721, 0.782], [7.844, 8.796, 2.891], [8.648, 6.925, 10.323], [3.21, 0.651, 1.352], [9.774, 1.185, 6.155], [0.861, 9.996, 8.521], [7.908, 1.742, 1.344], [4.876, 5.389, 6.639], [6.526, 2.956, 4.149], [7.069, 9.405, 5.331], [7.465, 9.313, 9.586], [9.58, 4.836, 5.319], [4.819, 2.168, 5.933], [3.589, 7.684, 4.166], [10.989, 7.557, 9.409], [5.751, 0.556, 0.511], [9.27, 3.232, 3.176], [4.22, 2.456, 11.004], [10.718, 1.528, 1.254], [2.587, 5.095, 4.847], [9.857, 9.982, 9.229], [10.213, 4.915, 9.545], [2.426, 9.567, 6.511], [9.172, 6.575, 7.804], [0.67, 6.797, 3.622], [3.218, 3.45, 7.447], [3.654, 10.139, 8.812], [4.895, 2.506, 2.12], [11.104, 8.657, 7.001], [8.197, 0.204, 8.08], [9.421, 3.725, 0.625], [9.067, 7.752, 4.928], [4.928, 10.37, 6.468], [0.151, 6.379, 1.035], [5.202, 4.156, 9.09], [4.943, 4.867, 3.292], [2.171, 5.209, 2.181], [2.864, 9.563, 2.26], [9.58, 10.771, 2.209], [10.849, 2.462, 10.23], [10.404, 8.351, 2.32], [9.822, 5.761, 2.855], [9.238, 2.724, 8.236], [0.37, 3.495, 8.014], [0.501, 5.795, 6.465], [2.198, 10.3, 11.152], [1.958, 5.485, 10.854], [4.504, 9.163, 11.047], [0.305, 4.269, 3.951], [6.768, 2.371, 10.378], [7.366, 2.148, 6.53], [6.473, 7.036, 4.489], [6.372, 0.416, 4.782], [0.81, 10.989, 1.863], [4.904, 1.69, 8.572], [4.847, 7.944, 1.952], [4.923, 9.913, 3.82], [3.269, 5.845, 8.667], [8.738, 9.058, 0.433], [0.784, 2.195, 5.653], [7.06, 4.109, 1.909], [3.024, 0.654, 7.142], [2.463, 7.99, 9.882], [10.964, 0.844, 3.802], [0.354, 11.0, 5.925]], "Si": [[8.41, 3.227, 1.782], [10.938, 6.869, 2.443], [1.247, 5.197, 0.835], [8.672, 1.557, 7.271], [1.53, 5.386, 3.669], [6.31, 1.916, 5.343], [3.978, 1.946, 7.274], [10.518, 3.415, 8.962], [10.996, 8.997, 8.693], [5.291, 2.692, 9.796], [5.807, 10.362, 5.095], [11.185, 0.992, 5.385], [7.179, 1.178, 0.018], [5.034, 7.826, 0.366], [4.486, 1.523, 0.912], [9.766, 6.437, 9.293], [7.854, 8.246, 10.782], [10.872, 0.315, 2.292], [3.161, 9.435, 10.178], [9.102, 9.25, 1.988], [4.225, 4.774, 7.946], [10.059, 4.477, 3.842], [3.537, 10.511, 7.251], [2.989, 6.478, 10.13], [8.384, 10.651, 9.363], [0.876, 9.842, 6.864], [4.026, 8.785, 3.074], [7.617, 8.182, 4.4], [10.773, 2.85, 0.361], [2.286, 10.732, 1.301], [5.816, 3.62, 2.846]], "Zr": [[1.26, 4.003, 6.335], [10.145, 6.605, 6.129], [4.71, 6.133, 4.747]]}}, "structure_relaxed_by_dft": {"cubic_cell_side_angstrom": 11.401, "positions_angstrom": {"O": [[6.562, 7.602, 0.081], [4.247, 6.54, 11.089], [8.154, 0.14, 10.665], [0.624, 3.725, 0.783], [7.811, 8.789, 2.887], [8.653, 6.909, 10.329], [3.201, 0.638, 1.365], [9.76, 1.183, 6.152], [0.869, 9.983, 8.509], [7.899, 1.733, 1.349], [4.887, 5.369, 6.624], [6.513, 2.983, 4.142], [7.06, 9.392, 5.331], [7.445, 9.282, 9.563], [9.585, 4.812, 5.335], [4.802, 2.155, 5.909], [3.555, 7.667, 4.175], [10.998, 7.533, 9.406], [5.743, 0.533, 0.519], [9.25, 3.231, 3.169], [4.213, 2.435, 10.985], [10.697, 1.534, 1.26], [2.594, 5.078, 4.831], [9.838, 9.946, 9.201], [10.212, 4.9, 9.538], [2.438, 9.538, 6.502], [9.165, 6.575, 7.805], [0.672, 6.79, 3.618], [3.219, 3.448, 7.432], [3.668, 10.134, 8.8], [4.888, 2.491, 2.124], [11.099, 8.626, 6.988], [8.179, 0.204, 8.067], [9.401, 3.723, 0.613], [9.051, 7.73, 4.915], [4.932, 10.39, 6.455], [0.134, 6.381, 1.031], [5.193, 4.15, 9.088], [4.915, 4.874, 3.253], [2.174, 5.22, 2.161], [2.845, 9.533, 2.258], [9.539, 10.768, 2.206], [10.838, 2.442, 10.209], [10.372, 8.349, 2.329], [9.798, 5.761, 2.868], [9.218, 2.726, 8.222], [0.379, 3.488, 7.995], [0.521, 5.801, 6.447], [2.186, 10.283, 11.13], [1.927, 5.49, 10.811], [4.494, 9.144, 11.041], [0.311, 4.265, 3.932], [6.763, 2.355, 10.365], [7.348, 2.148, 6.513], [6.451, 7.025, 4.479], [6.371, 0.427, 4.741], [0.79, 10.958, 1.858], [4.904, 1.685, 8.547], [4.827, 7.907, 1.961], [4.913, 9.887, 3.814], [3.255, 5.836, 8.632], [8.713, 9.051, 0.432], [0.791, 2.194, 5.641], [7.042, 4.109, 1.886], [2.999, 0.659, 7.133], [2.457, 7.989, 9.842], [10.939, 0.844, 3.8], [0.36, 10.976, 5.917]], "Si": [[8.392, 3.225, 1.772], [10.911, 6.869, 2.446], [1.236, 5.203, 0.822], [8.651, 1.557, 7.259], [1.537, 5.38, 3.653], [6.298, 1.923, 5.319], [3.968, 1.94, 7.256], [10.506, 3.402, 8.946], [10.991, 8.97, 8.683], [5.287, 2.68, 9.781], [5.805, 10.357, 5.077], [11.168, 0.99, 5.38], [7.172, 1.16, 0.025], [5.019, 7.797, 0.373], [4.477, 1.506, 0.918], [9.766, 6.421, 9.294], [7.835, 8.223, 10.768], [10.841, 0.318, 2.293], [3.161, 9.427, 10.16], [9.07, 9.246, 1.987], [4.226, 4.764, 7.934], [10.043, 4.468, 3.844], [3.538, 10.504, 7.238], [2.971, 6.473, 10.094], [8.367, 10.622, 9.344], [0.886, 9.818, 6.852], [4.008, 8.76, 3.076], [7.598, 8.168, 4.395], [10.754, 2.845, 0.357], [2.269, 10.706, 1.304], [5.801, 3.625, 2.828]], "Zr": [[1.272, 4.001, 6.322], [10.135, 6.6, 6.128], [4.692, 6.113, 4.735]]}}, "run_times": ["melt and quench on the learned potential PET-MAD-S 1.6, 4 runs (99 atoms): 3,084 to 6,735 s each on 4 vCPUs (AMD EPYC, Intel Xeon).", "r²SCAN+rVV10 relaxation in VASP, 6 runs (99 to 102 atoms): 263 to 1,087 s each on 16 vCPUs (AMD EPYC, Intel Xeon).", "r²SCAN response to a field in VASP, 4 runs (99 to 102 atoms): 866 to 1,600 s each on 16 vCPUs (AMD EPYC, Intel Xeon).", "r²SCAN response to a field in VASP (again, by damped steps, as the Born charges had missed their sum rule), 3 runs (99 to 102 atoms): 1,029 to 1,509 s each on 16 vCPUs (AMD EPYC, Intel Xeon).", "r²SCAN+rVV10 force constants in VASP, 4 runs (99 to 102 atoms): 433 to 646 s each on 16 vCPUs (AMD EPYC, Intel Xeon).", "r²SCAN+rVV10 elastic constants in VASP, 6 runs (99 to 102 atoms): 667 to 1,423 s each on 16 vCPUs (AMD EPYC, Intel Xeon).", "HSE06 levels in VASP, 4 runs (99 to 102 atoms): 161 to 194 s each on 16 vCPUs (AMD EPYC, Intel Xeon).", "r²SCAN optical spectrum in VASP, 4 runs (99 to 102 atoms): 420 to 1,074 s each on 16 vCPUs (AMD EPYC, Intel Xeon).", "melt and quench on the learned potential PET-MAD-S 1.6 (with VASP's single points, to correct its pressure), 2 runs (102 atoms): 6,903 to 7,584 s each on 4 vCPUs (AMD EPYC)."]}